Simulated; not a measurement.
{"formula": "Mg4CdSe5", "space_group": "P3m1", "property": "large polarons", "method": {"name": "r²SCAN+rVV10, by Fröhlich's model and Feynman's solution of it, from the band masses, the Born charges and the vibrations at Γ, with the response to a field in r²SCAN", "program": "dft", "known_error": "In our tests on six simple semiconductors and halides, the electrons' coupling lay within 20% of the value that follows from measurements in five (listed by Devreese, arXiv:cond-mat/0004497) and was half of it in CuCl (whose measured phonon we took from memory), and holes, edges of d or f bands and compounds of Pb, Bi or Po weren't tested."}, "notes": ["Spin–orbit coupling is left out. Where an edge is made of the levels of Se, other than s levels, it can change that carrier's mass severalfold, and the other values change with the mass.", "Masses are in electron masses, at the polar phonons' energy from each band edge, and α is the Fröhlich coupling. The model leaves out short-range forces, which can trap a carrier whatever its α.", "The remaining notes are on the crystal's structure and ground state.", "The gap in r²SCAN+rVV10 is typically 20 to 30% too narrow, by our tests."], "caution": "Some of these results are doubtful; see the notes after them.", "structure": {"cell": {"a": 4.232, "c": 34.205}, "sites": [["Mg", "1a", 0, 0, 0], ["Mg", "1a", 0, 0, 0.1974], ["Mg", "1a", 0, 0, 0.395], ["Mg", "1a", 0, 0, 0.5926], ["Mg", "1a", 0, 0, 0.7964], ["Mg", "1b", "1/3", "2/3", 0.0986], ["Mg", "1b", "1/3", "2/3", 0.2962], ["Mg", "1b", "1/3", "2/3", 0.4938], ["Cd", "1b", "1/3", "2/3", 0.6932], ["Cd", "1b", "1/3", "2/3", 0.8968], ["Se", "1a", 0, 0, 0.1222], ["Se", "1a", 0, 0, 0.3198], ["Se", "1a", 0, 0, 0.5174], ["Se", "1a", 0, 0, 0.7212], ["Se", "1a", 0, 0, 0.9248], ["Se", "1b", "1/3", "2/3", 0.0234], ["Se", "1b", "1/3", "2/3", 0.221], ["Se", "1b", "1/3", "2/3", 0.4186], ["Se", "1b", "1/3", "2/3", 0.6158], ["Se", "1b", "1/3", "2/3", 0.8194]], "relaxed_in": "r²SCAN+rVV10", "starting_structure": "a calculated one from the Alexandria database"}, "values": {"electron_frohlich_coupling": 0.795, "electron_polaron_binding_meV": 30, "electron_polaron_mass_m_e": 0.31, "hole_frohlich_coupling": null, "hole_polaron_binding_meV": null, "hole_polaron_mass_m_e": null, "mean_longitudinal_polar_phonon_meV": 37}, "ground_state": {"method": "r²SCAN+rVV10", "program": "dft", "energy_above_hull_meV_per_atom": 17, "magnetic_order": "none"}, "notes_on_the_results": {"notes": ["ε∞ is 4.60 and ε₀ is 7.18, and 1/ε∞ − 1/ε₀, as a mean over directions, is 0.0783. The longitudinal polar modes that screen most lie between 24 and 42 meV.", "Electrons, at Γ: the conductivity mass is 0.27, and α uses ⟨√m⟩² = 0.28. Summed over the polar modes, α is 0.80, and with a mean phonon of 38 meV the length √(ħ/2mω) is 19.2 Å. The polaron is bound by 30.2 meV, and its mass is 0.31. With the band's anisotropy, the coupling adds to the polaron's mass, to first order, as α = 0.91 would in a round band. By direction and band, the masses run from about 0.19 to 1.2 or more, so one mass stands for them only roughly.", "Holes, at Γ: by our interpolation, one of their bands is flat, or curves the other way, in some direction, so no mass is given, and the model isn't applied.", "Each band within 0.12 eV of an edge is calculated out to 0.4 Å⁻¹ from it, and interpolated smoothly between the calculated directions. The conductivity mass is from the carriers' mean squared speed in those bands, by Boltzmann's weights. Their kT is set to two fifths of the phonons' energy, so that a parabolic band's current would be carried at that energy.", "For the coupling and the range of masses, a band is taken as a parabola in each direction, which understates α and the polaron's mass where it flattens further out. Where it doesn't reach the phonons' energy, the parabola is fitted where it comes nearest to that, and is rough. In the coupling, a split-off band counts by its Boltzmann factor at 300 K, or is left out if it's over 0.04 eV away and flat in some direction. A polaron's mass is the conductivity mass times the factor that Feynman's whole solution gives for the ellipsoid that best fits its band.", "The lowest vibration at Γ, at 18 cm⁻¹, is too near zero to tell whether the crystal would distort."]}, "run_times": {"this_property": ["r²SCAN+rVV10 finite-difference Γ-point phonons with their ground state (20 atoms, 49 k-points): 8.6 min on 16 vCPUs (AMD EPYC).", "r²SCAN DFPT permittivity and Born charges with their ground state (20 atoms, 49 k-points, further k-points of its own for the field's response): 2.6 min on 16 vCPUs (AMD EPYC).", "r²SCAN+rVV10 single point with band energies, 2 runs (20 atoms, 36 k-points): 25 s (bands at 56 k-points) and 39 s (bands at 169 k-points) on 16 vCPUs.", "Together these used 3.3 vCPU-hours."]}}